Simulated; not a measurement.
{"formula": "MgGeF4", "space_group": "C2", "property": "electronic permittivity and Born charges", "method": {"name": "HSE06 perturbation theory, with the ions held, on the structure from r²SCAN+rVV10", "program": "dft", "known_error": "In our tests of HSE06 on 19 crystals without moments, the electronic permittivity was typically 2% from the measured one, and at worst 35% too low."}, "notes": ["The indices and the reflectance, at normal incidence, hold well below the gap and above the vibrations, and the polarisability is by Clausius and Mossotti's relation. A single permittivity is a mean over directions, and the single index and the reflectance follow from the mean electronic permittivity. The principal indices are listed lowest first, and the birefringence is their spread.", "Tensors have x along a and y in the plane of a and b, and a Born tensor is that of the atom at its site's listed position, with a row for each direction of the field. An element's sites are numbered in the structure's order.", "The structure's stability wasn't tested in HSE06.", "The remaining notes are on the crystal's structure and ground state.", "The gap of a halide in r²SCAN+rVV10 is typically 25 to 35% too narrow, by our tests."], "values": {"electronic_permittivity": 2.35, "refractive_index": 1.53, "principal_refractive_indices": [1.515, 1.525, 1.562], "birefringence": 0.047, "reflectance_below_the_gap": 0.044, "electronic_polarisability_Å3_per_formula_unit": 6.09, "electronic_permittivity_tensor": [[2.3, 0, -0.01], [0, 2.44, 0], [-0.01, 0, 2.32]], "born_charges_e": [{"site": "Mg1", "mean": 2.17, "tensor": [[2.3, 0, 0.1], [0, 1.87, 0], [-0.13, 0, 2.33]]}, {"site": "Mg2", "mean": 2.07, "tensor": [[2.34, 0, 0.08], [0, 2.23, 0], [0.08, 0, 1.65]]}, {"site": "Ge", "mean": 2.37, "tensor": [[2.55, 0.06, 0.01], [0.07, 2.24, 0.19], [-0.07, 0.17, 2.32]]}, {"site": "F1", "mean": -1.13, "tensor": [[-1.28, -0.22, -0.53], [-0.18, -0.76, 0.04], [-0.64, 0.01, -1.36]]}, {"site": "F2", "mean": -1.09, "tensor": [[-1.11, 0.08, -0.02], [0.12, -1.18, -0.15], [0.01, -0.11, -0.97]]}, {"site": "F3", "mean": -1.15, "tensor": [[-1.44, 0.32, 0.47], [0.58, -0.92, -0.51], [0.6, -0.42, -1.09]]}, {"site": "F4", "mean": -1.12, "tensor": [[-1.03, -0.35, -0.02], [-0.64, -1.43, 0.37], [0.12, 0.41, -0.9]]}]}, "structure": {"cell": {"a": 13.432, "b": 5.554, "c": 4.689, "beta": 110.22}, "sites": [["Mg", "2a", 0, 0, 0], ["Mg", "2b", 0, 0.4521, 0.5], ["Ge", "4c", 0.1938, 0.8059, 0.6624], ["F", "4c", 0.0592, 0.7438, 0.3224], ["F", "4c", 0.063, 0.2302, 0.3086], ["F", "4c", 0.1321, 0.9841, 0.8923], ["F", "4c", 0.1454, 0.5323, 0.8095]], "relaxed_in": "r²SCAN+rVV10", "starting_structure": "a calculated one from the Alexandria database"}, "ground_state": {"method": "r²SCAN+rVV10", "program": "dft", "energy_above_hull_meV_per_atom": 92, "magnetic_order": "none"}, "notes_on_the_results": {"notes": ["Light that passes straight through the layers has indices of 1.525 and 1.562, which differ by 0.036.", "The remaining notes are on the crystal's structure and ground state.", "The crystal's relaxation began in space group P1 with 12 atoms in the primitive cell, and ended within 0.03 Å of the higher symmetry of space group C2."]}, "run_times": {"this_property": ["HSE06 single point (12 atoms, 18 k-points): 16 s on 16 vCPUs (Intel Xeon).", "HSE06 DFPT permittivity and Born charges with their ground state (12 atoms, 18 k-points, further k-points of its own for the field's response): 68 s on 16 vCPUs (Intel Xeon).", "Together these used 22 vCPU-minutes."]}}